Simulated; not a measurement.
{"formula": "CrAu14In", "space_group": "Amm2", "property": "orbital make-up of the electronic states", "method": {"name": "r²SCAN, with Löwdin's projections of the states", "program": "our DFT code", "known_error": "In our tests on 61 crystals, our DFT code and VASP agreed within 0.05 eV on a centre and 1 point on a share nine times in ten, but another choice of orbitals often changes a share by 10 to 60% of itself, and typically moves a centre by 0.1 eV, or by 0.3 for an early metal's d and 0.7 for a metal's p."}, "notes": ["Our DFT code projects the states on free atoms' orbitals, made orthogonal by Löwdin's method, and our own script averages over energy, so counts and shares are approximate.", "A shell's centre is the mean energy of the middle 80% of its filled states, over all its element's atoms, and its marks are the means around their 10% and 90% points. Its count includes its share of the bonds, so a formally empty shell has one too.", "Energies are from the Fermi level, and states are counted down to −12 eV, or −17 for Cr 3d, In 5s and In 5p. A shell may have gaps between its marks, so its centre is a mean and needn't be a level. Weight in a distant band can pull a mark far out, and the centre too.", "Densities of states are of both spins, and are converged to about 5%, except beside narrow peaks and in dips. Those at the Fermi level are averaged over about 0.1 eV, so beside a steep edge they take in its tail.", "These states are calculated without spin–orbit coupling, which would split Au 5d and In 5p.", "The remaining notes are on the crystal's structure and ground state.", "r²SCAN puts the magnetic metals Cr, Fe and Co too low in energy beside many of their compounds, so one that has been made can seem unstable, most of all where that element is among its competing phases.", "A non-collinear magnetic order, of which none was calculated, may be lower.", "r²SCAN can give a metal moments that are too large, or that the real one lacks, and can choose the wrong order."], "caution": "Some of these results are doubtful; see the notes after them.", "values": {"filled_shells": {"Cr 3d": {"electrons_per_atom": 5.0, "centre_eV": -1.72, "lower_mark_eV": -4.8, "upper_mark_eV": -0.8}, "Au 5d": {"electrons_per_atom": 9.7, "centre_eV": -4.42, "lower_mark_eV": -6.4, "upper_mark_eV": -2.4}, "In 5s": {"electrons_per_atom": 1.3, "centre_eV": -6.33, "lower_mark_eV": -9.2, "upper_mark_eV": -1.0}, "In 5p": {"electrons_per_atom": 2.5, "centre_eV": -4.33, "lower_mark_eV": -7.5, "upper_mark_eV": -0.7}}, "states_at_the_fermi_level_per_eV_per_atom": 0.3, "mean_states_per_eV_per_atom_in_ranges_from_the_fermi_level": {"−1.5 to 0 eV": 0.42, "−0.3 to 0 eV": 0.27, "0 to 0.3 eV": 0.33, "0 to 1.5 eV": 0.3}, "shares_at_the_fermi_level_percent": {"Au 5d": 25, "In 5p": 10, "Cr 3d": 8, "In 5s": 2, "the rest": 55}, "states_at_the_fermi_level_per_eV_per_atom_of_its_element": {"Cr 3d": 0.38, "Au 5d": 0.085, "In 5s": 0.089, "In 5p": 0.46}}, "structure": {"cell": {"a": 9.536, "b": 5.973, "c": 9.923}, "sites": [["Cr", "2a", 0, 0, 0], ["Au", "2b", 0.5, 0, 0.1546], ["Au", "2b", 0.5, 0, 0.6544], ["Au", "4c", 0.2475, 0, 0.8275], ["Au", "4c", 0.2519, 0, 0.3272], ["Au", "4d", 0, 0.2477, 0.251], ["Au", "4e", 0.5, 0.2494, 0.9054], ["Au", "8f", 0.2468, 0.2466, 0.0761], ["In", "2a", 0, 0, 0.5021]], "relaxed_in": "r²SCAN", "starting_structure": "a calculated one from the Alexandria database"}, "ground_state": {"method": "r²SCAN", "program": "our DFT code", "energy_above_hull_meV_per_atom": 26, "magnetic_order": "ferromagnetic"}, "notes_on_the_results": {"notes": ["Within 1.5 eV of the Fermi level the density of states, per eV and atom and averaged over about 0.1 eV, is highest (0.61) at −1.40 eV. Within 1.5 eV of the Fermi level it is lowest (0.26) at −0.10 eV.", "The rest of the states lies in shells that aren't named, such as most elements' outer s, or in no orbital, as between the atoms. At the Fermi level it is so large that the named shells are a poor description. Most metals' empty p shells aren't projected on, so their neighbours' counts and shares take in part of that weight."]}, "run_times": {"this_property": ["Our DFT code, r²SCAN single point with density of states, 2 runs (16 atoms, 1,183-point k-mesh for the density of states, spin-polarised): 5.7 min (196 k-points) and 9.6 min (726 k-points) on 16 vCPUs (Intel Xeon)."]}}